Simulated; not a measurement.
{"formula": "ScZrIr6", "space_group": "P4/mmm", "property": "relaxed structure and formation energy", "method": {"name": "r²SCAN", "program": "dft", "known_error": "On alloys and other crystals with few anions or none in our tests, it missed measured formation enthalpies by 0.05 eV per atom and volumes by 1.5% on average. Its competing phases and elements may have used one too. Put on one zero, their energies agreed within 0.13 meV per atom in nine of ten, but about one magnetic run in fifty ended in another state."}, "notes": ["A learned potential took the relaxation's first steps, and DFT finished it. No distortion of lower symmetry was looked for, except any that an order of spins or orbitals brings, so the crystal may be unstable against one.", "The values with spin–orbit coupling rest on a further run, with no atom moved. All the others leave it out.", "The hull is built from a list of measured and predicted phases of these elements, in the same method. Most of those were relaxed by a learned potential and then loosely by DFT, which in a few left the potential's cell as it was.", "In our tests the cohesive energies of 22 transition metals missed by 0.4 eV per atom on average, and a compound carries its elements' errors in proportion.", "The states at the Fermi level are averaged over about 0.1 eV.", "A label such as Ir1 counts that element's sites, in the structure's order.", "The formation energy is relative to hcp Sc (ferromagnetic in r²SCAN, unlike the real metal; the moments lower that metal by about 40 meV per Sc atom), ω-Zr (lower in r²SCAN than its usual form) and fcc Ir.", "Our list of phases has no other structure of this formula, so none was compared."], "values": {"formation_energy_eV_per_atom": -0.725, "energy_above_hull_meV_per_atom": 9, "cohesive_energy_eV_per_atom": 7.28, "band_gap_eV": 0.0, "states_at_fermi_level_per_eV_per_atom": 1.0, "unenhanced_sommerfeld_coefficient_mJ_per_K2_per_mol_of_atoms": 2.36, "density_g_per_cm3": 17.54, "volume_Å3_per_atom": 15.26, "magnetic_order": "none", "formation_energy_with_spin_orbit_eV_per_atom": -0.715, "band_gap_with_spin_orbit_eV": 0.0, "states_at_fermi_level_with_spin_orbit_per_eV_per_atom": 1.0, "dimensions_of_bonding": 3, "is_polar": false, "nearest_neighbours_Å": {"Ir–Ir": 2.77, "Sc–Ir": 2.77, "Zr–Ir": 2.79}, "neighbours": {"Sc": "12 Ir (8 at 2.77 and 4 at 2.79 Å) [cuboctahedron]", "Zr": "12 Ir at 2.79 Å [cuboctahedron]", "Ir1": "8 Ir at 2.77 Å and 4 Sc at 2.79 Å [cuboctahedron]", "Ir2": "4 Zr at 2.79 Å and 8 Ir at 2.79 Å [cuboctahedron]", "Ir3": "2 Sc at 2.77 Å, 8 Ir (2 at 2.77 and 6 at 2.79 Å) and 2 Zr at 2.79 Å [cuboctahedron]"}, "shortest_distances_of_other_pairs_Å": {"Sc–Zr": 3.93, "Sc–Sc": 3.94, "Zr–Zr": 3.94}, "lowest_mixture_of_other_formulas": [{"formula": "ZrIr3", "space_group": "Pm-3m", "share_of_atoms": 0.5, "formation_energy_eV_per_atom": -0.802, "structure_is_from": "the Materials Project"}, {"formula": "ScIr2", "space_group": "P6_3/mmc", "share_of_atoms": 0.3, "formation_energy_eV_per_atom": -0.848, "structure_is_from": "OQMD"}, {"formula": "ScIr7", "space_group": "Fm-3m", "share_of_atoms": 0.2, "formation_energy_eV_per_atom": -0.389, "structure_is_from": "Alexandria"}], "energy_above_that_mixture_meV_per_atom": 9}, "structure": {"cell": {"a": 3.941, "c": 7.861}, "sites": [["Sc", "1a", 0, 0, 0], ["Zr", "1b", 0, 0, 0.5], ["Ir", "1c", 0.5, 0.5, 0], ["Ir", "1d", 0.5, 0.5, 0.5], ["Ir", "4i", 0, 0.5, 0.2482]], "relaxed_in": "r²SCAN", "before_relaxation": {"source": "a guess, made by putting other elements into another crystal's structure, and relaxing or resizing it with learned potentials", "space_group": "P4/mmm", "cell": {"a": 3.946, "c": 7.868}, "sites": [["Sc", "1a", 0, 0, 0], ["Zr", "1b", 0, 0, 0.5], ["Ir", "1c", 0.5, 0.5, 0], ["Ir", "1d", 0.5, 0.5, 0.5], ["Ir", "4i", 0, 0.5, 0.2486]]}}, "notes_on_the_results": {"notes": ["The ScIr₂ in the mixture lies 37 meV per atom below a measured form, which is in space group Fd-3m (COD 2310175).", "The relaxed crystal is itself among the listed phases, one built by analogy with a form of ScZrPt₆.", "No lower state came from starting with parallel or opposed spins."]}, "run_times": {"relaxation_and_ground_state": ["The learned potential PET-MAD, first guess at the structure, which DFT may not use (8 atoms): 14 s on 4 vCPUs (AMD EPYC).", "r²SCAN single point, 21 runs: from 9 s (8 atoms, 294 k-points, light settings) to 32 s (16 atoms, 196 k-points, spin-polarised, light settings) on 4 vCPUs (AMD EPYC), summing to 5.5 min.", "r²SCAN relaxation (8 atoms, 294 k-points, 5 steps): 18 s on 4 vCPUs (AMD EPYC).", "r²SCAN relaxation (8 atoms, 810 k-points, 4 steps): 11 s on 16 vCPUs (AMD EPYC).", "r²SCAN single point with band energies (8 atoms, 384 k-points, bands at 186 k-points): 22 s on 4 vCPUs (AMD EPYC).", "r²SCAN single point with density of states (8 atoms, 144 k-points, 1,152-point k-mesh for the density of states): 15 s on 4 vCPUs (AMD EPYC).", "r²SCAN+SOC single point with density of states (8 atoms, 144 k-points, 1,152-point k-mesh for the density of states): 14 s on 16 vCPUs (AMD EPYC).", "Together these used 33 vCPU-minutes."]}}